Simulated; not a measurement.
{"formula": "TlCuZrS3", "space_group": "Cmcm", "property": "shifts of the vibrations at Γ with pressure", "method": {"name": "harmonic modes at Γ, from force constants by perturbation theory in r²SCAN, in cells with 2% less and more volume, with the shape and atoms relaxed", "program": "The DFT code, with our own scripts for the modes and their slopes", "known_error": "In our tests on 14 insulators without moments, half of 62 measured slopes, all under 10 cm⁻¹ per GPa, were met within 0.4, and nine in ten within 1.1."}, "notes": ["A Grüneisen parameter is −d ln ν/d ln V, and a slope is that times the frequency over the bulk modulus, both at zero pressure and 0 K.", "Under 50 cm⁻¹ neither a Grüneisen parameter nor a slope counts as a value, since a small error in the forces can change them much.", "In our tests, two codes' Grüneisen parameters differed by up to 0.15 for lines above 170 cm⁻¹, and mostly by up to 0.4 for those from 90 to 150, and none under 90 was compared. For a line near 90 cm⁻¹ that pressure softens fast, they were −5.9 and −4.4.", "Polar modes are taken at their transverse frequencies.", "The vibrations are calculated without spin–orbit coupling, which can shift them with such heavy atoms.", "The remaining notes are on the crystal's structure and ground state.", "r²SCAN puts Cu's and Ag's filled d levels too high, so such a compound's gap is typically 0.6 to 1.1 eV too narrow, and can close."], "values": {"highest_mode_slope_cm-1_per_GPa": 6.5, "highest_mode_gruneisen_parameter": 0.82, "least_gruneisen_parameter_of_modes_from_50_cm-1": 0.41, "modes": [{"frequency_cm-1": 30, "symmetry": "B1g", "allowed_in": "Raman", "gruneisen_parameter": null, "slope_cm-1_per_GPa": null, "kinetic_energy_and_motion": "Tl 99%"}, {"frequency_cm-1": 33, "symmetry": "B1u", "allowed_in": "infrared", "gruneisen_parameter": null, "slope_cm-1_per_GPa": null, "kinetic_energy_and_motion": "Tl 53%, Zr 26%"}, {"frequency_cm-1": 40, "symmetry": "B3u", "allowed_in": "infrared", "gruneisen_parameter": null, "slope_cm-1_per_GPa": null, "kinetic_energy_and_motion": "Tl 54%, Zr 23%"}, {"frequency_cm-1": 41, "symmetry": "B3g", "allowed_in": "Raman", "gruneisen_parameter": null, "slope_cm-1_per_GPa": null, "kinetic_energy_and_motion": "Tl 100%"}, {"frequency_cm-1": 42, "symmetry": "Ag", "allowed_in": "Raman", "gruneisen_parameter": null, "slope_cm-1_per_GPa": null, "kinetic_energy_and_motion": "Tl 97%"}, {"frequency_cm-1": 60, "symmetry": "B2u", "allowed_in": "infrared", "gruneisen_parameter": 5.3, "slope_cm-1_per_GPa": 7.4, "kinetic_energy_and_motion": "Tl 54%, S 21%, Cu 16%"}, {"frequency_cm-1": 70, "symmetry": "Au", "allowed_in": "neither Raman nor infrared", "gruneisen_parameter": 1.2, "slope_cm-1_per_GPa": 1.9, "kinetic_energy_and_motion": "Zr 82%, S 18%"}, {"frequency_cm-1": 78, "symmetry": "B3u", "allowed_in": "infrared", "gruneisen_parameter": 1.7, "slope_cm-1_per_GPa": 3.1, "kinetic_energy_and_motion": "Cu 65%, Zr 27%"}, {"frequency_cm-1": 80, "symmetry": "B1u", "allowed_in": "infrared", "gruneisen_parameter": 3.5, "slope_cm-1_per_GPa": 6.5, "kinetic_energy_and_motion": "Zr 54%, S 28%, Cu 16%"}, {"frequency_cm-1": 83, "symmetry": "B1g", "allowed_in": "Raman", "gruneisen_parameter": 1.1, "slope_cm-1_per_GPa": 2.2, "kinetic_energy_and_motion": "Cu 87%"}, {"frequency_cm-1": 85, "symmetry": "Ag", "allowed_in": "Raman", "gruneisen_parameter": 1.6, "slope_cm-1_per_GPa": 3.2, "kinetic_energy_and_motion": "Cu 69%, S 28%"}, {"frequency_cm-1": 96, "symmetry": "B1u", "allowed_in": "infrared", "gruneisen_parameter": 1.7, "slope_cm-1_per_GPa": 3.7, "kinetic_energy_and_motion": "Zr 48%, S 33%, Cu 19%"}, {"frequency_cm-1": 114, "symmetry": "B2u", "allowed_in": "infrared", "gruneisen_parameter": 0.9, "slope_cm-1_per_GPa": 2.3, "kinetic_energy_and_motion": "Cu 48%, Zr 29%, S 22%"}, {"frequency_cm-1": 119, "symmetry": "B3g", "allowed_in": "Raman", "gruneisen_parameter": 0.8, "slope_cm-1_per_GPa": 2.1, "kinetic_energy_and_motion": "Cu 76%, S 24%"}, {"frequency_cm-1": 146, "symmetry": "B3u", "allowed_in": "infrared", "gruneisen_parameter": 1.6, "slope_cm-1_per_GPa": 5.4, "kinetic_energy_and_motion": "S 68%, Zr 29%"}, {"frequency_cm-1": 148, "symmetry": "Au", "allowed_in": "neither Raman nor infrared", "gruneisen_parameter": 1.7, "slope_cm-1_per_GPa": 5.8, "kinetic_energy_and_motion": "S 82%, Zr 18%"}, {"frequency_cm-1": 177, "symmetry": "B2u", "allowed_in": "infrared", "gruneisen_parameter": 1.06, "slope_cm-1_per_GPa": 4.4, "kinetic_energy_and_motion": "Zr 78%, S 17%"}, {"frequency_cm-1": 208, "symmetry": "B1u", "allowed_in": "infrared", "gruneisen_parameter": 1.42, "slope_cm-1_per_GPa": 6.8, "kinetic_energy_and_motion": "S 60%, Cu 30%"}, {"frequency_cm-1": 220, "symmetry": "B1g", "allowed_in": "Raman", "gruneisen_parameter": 0.75, "slope_cm-1_per_GPa": 3.8, "kinetic_energy_and_motion": "S 97%"}, {"frequency_cm-1": 225, "symmetry": "B2g", "allowed_in": "Raman", "gruneisen_parameter": 0.71, "slope_cm-1_per_GPa": 3.7, "kinetic_energy_and_motion": "S 100%"}, {"frequency_cm-1": 239, "symmetry": "Ag", "allowed_in": "Raman", "gruneisen_parameter": 0.84, "slope_cm-1_per_GPa": 4.6, "kinetic_energy_and_motion": "S 72%, Cu 28%; stretches Cu–S"}, {"frequency_cm-1": 248, "symmetry": "B3g", "allowed_in": "Raman", "gruneisen_parameter": 0.65, "slope_cm-1_per_GPa": 3.7, "kinetic_energy_and_motion": "S 91%"}, {"frequency_cm-1": 253, "symmetry": "B1g", "allowed_in": "Raman", "gruneisen_parameter": 0.63, "slope_cm-1_per_GPa": 3.7, "kinetic_energy_and_motion": "S 90%; stretches Cu–S"}, {"frequency_cm-1": 253, "symmetry": "B3u", "allowed_in": "infrared", "gruneisen_parameter": 0.7, "slope_cm-1_per_GPa": 4.1, "kinetic_energy_and_motion": "S 88%; stretches Cu–S"}, {"frequency_cm-1": 261, "symmetry": "B1u", "allowed_in": "infrared", "gruneisen_parameter": 0.97, "slope_cm-1_per_GPa": 5.8, "kinetic_energy_and_motion": "S 64%, Zr 36%"}, {"frequency_cm-1": 270, "symmetry": "B2u", "allowed_in": "infrared", "gruneisen_parameter": 0.64, "slope_cm-1_per_GPa": 4.0, "kinetic_energy_and_motion": "S 79%; stretches Cu–S"}, {"frequency_cm-1": 271, "symmetry": "Ag", "allowed_in": "Raman", "gruneisen_parameter": 0.5, "slope_cm-1_per_GPa": 3.1, "kinetic_energy_and_motion": "S 100%"}, {"frequency_cm-1": 277, "symmetry": "B2u", "allowed_in": "infrared", "gruneisen_parameter": 0.48, "slope_cm-1_per_GPa": 3.1, "kinetic_energy_and_motion": "S 63%, Zr 33%"}, {"frequency_cm-1": 293, "symmetry": "B3g", "allowed_in": "Raman", "gruneisen_parameter": 0.7, "slope_cm-1_per_GPa": 4.8, "kinetic_energy_and_motion": "S 87%; stretches Cu–S"}, {"frequency_cm-1": 298, "symmetry": "B2u", "allowed_in": "infrared", "gruneisen_parameter": 0.52, "slope_cm-1_per_GPa": 3.6, "kinetic_energy_and_motion": "S 78%, Zr 17%; stretches Cu–S"}, {"frequency_cm-1": 309, "symmetry": "B1u", "allowed_in": "infrared", "gruneisen_parameter": 0.61, "slope_cm-1_per_GPa": 4.3, "kinetic_energy_and_motion": "S 81%; stretches Cu–S"}, {"frequency_cm-1": 318, "symmetry": "Ag", "allowed_in": "Raman", "gruneisen_parameter": 0.41, "slope_cm-1_per_GPa": 3.0, "kinetic_energy_and_motion": "S 99%"}, {"frequency_cm-1": 341, "symmetry": "B3g", "allowed_in": "Raman", "gruneisen_parameter": 0.82, "slope_cm-1_per_GPa": 6.5, "kinetic_energy_and_motion": "S 99%"}], "bulk_modulus_GPa": 43, "percent_change_of_axes_for_1_percent_of_volume": {"a": 0.22, "b": 0.6, "c": 0.18}}, "structure": {"cell": {"a": 3.732, "b": 14.228, "c": 9.809}, "sites": [["Tl", "4c", 0, 0.2567, 0.25], ["Cu", "4c", 0, 0.5375, 0.25], ["Zr", "4a", 0, 0, 0], ["S", "4c", 0, 0.9394, 0.25], ["S", "8f", 0, 0.3787, 0.5519]], "relaxed_in": "r²SCAN", "starting_structure": "a calculated one from the Materials Project"}, "ground_state": {"method": "r²SCAN", "program": "dft", "energy_above_hull_meV_per_atom": 0, "magnetic_order": "none"}, "notes_on_the_results": {"notes": ["A separate calculation of its harmonic spectrum, by frozen waves, found no imaginary mode at its own wavevectors."]}, "run_times": {"this_property": ["r²SCAN relaxation in a fixed cell, 6 runs (12 atoms, 144 k-points): from 8 s (1 step) to 24 s (4 steps) on 16 vCPUs (AMD EPYC), summing to 83 s.", "r²SCAN DFPT Γ-point phonons with their ground state, 4 runs (12 atoms): from 61 s (120 k-points) to 2.7 min (432 k-points) on 16 vCPUs, summing to 7.1 min.", "Together these used 2.3 vCPU-hours."]}}